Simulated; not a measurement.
{"formula": "Sc2Ni4Ga3", "space_group": "Cmce", "property": "relaxed structure and formation energy", "method": {"name": "r²SCAN", "program": "dft", "known_error": "On alloys and other crystals with few anions or none in our tests, it missed measured formation enthalpies by 0.05 eV per atom and volumes by 1.5% on average. Its competing phases and elements may have used any of our builds. Put on one zero, their energies agreed within 0.13 meV per atom in nine of ten, but about one magnetic run in fifty ended in another state."}, "notes": ["A learned potential took the relaxation's first steps, and DFT finished it. No distortion of lower symmetry was looked for, except any that an order of spins or orbitals brings, so the crystal may be unstable against one.", "The hull is built from a list of measured and predicted phases of these elements, in the same method. Most of those were relaxed by a learned potential and then loosely by DFT, which in a few left the potential's cell as it was.", "In our tests the cohesive energies of 22 transition metals missed by 0.4 eV per atom on average, and a compound carries its elements' errors in proportion.", "The states at the Fermi level are averaged over about 0.1 eV.", "A label such as Ni1 counts that element's sites, in the structure's order.", "The formation energy is relative to hcp Sc (ferromagnetic in r²SCAN, unlike the real metal; the moments lower that metal by about 40 meV per Sc atom), ferromagnetic fcc Ni and α-Ga.", "Our list of phases has no other structure of this formula, so none was compared."], "values": {"formation_energy_eV_per_atom": -0.561, "energy_above_hull_meV_per_atom": 40, "cohesive_energy_eV_per_atom": 4.47, "band_gap_eV": 0.0, "states_at_fermi_level_per_eV_per_atom": 0.54, "unenhanced_sommerfeld_coefficient_mJ_per_K2_per_mol_of_atoms": 1.27, "density_g_per_cm3": 6.95, "volume_Å3_per_atom": 14.17, "magnetic_order": "none", "dimensions_of_bonding": 3, "is_polar": false, "nearest_neighbours_Å": {"Ni–Ga": 2.37, "Sc–Ni": 2.71}, "neighbours": {"Sc": "8 Ni at 2.71 to 3.34 Å, 7 Ga at 2.86 to 3.30 Å and 3 Sc (1 at 3.20 and 2 at 3.39 Å)", "Ni1": "3 Ga (2 at 2.37 and 1 at 2.42 Å), 4 Ni (2 at 2.57 and 2 at 2.65 Å) and 4 Sc (2 at 2.71 and 2 at 3.01 Å)", "Ni2": "5 Ga (2 at 2.42, 2 at 2.46 and 1 at 2.47 Å), 2 Ni at 2.65 Å and 3 Sc (2 at 2.80 and 1 at 2.91 Å)", "Ga1": "6 Ni (4 at 2.37 and 2 at 2.47 Å) and 6 Sc (4 at 3.03 and 2 at 3.19 Å) [icosahedron]", "Ga2": "5 Ni (3 at 2.42 and 2 at 2.46 Å), 2 Ga at 2.57 Å and 2 Sc at 2.86 Å"}, "lowest_mixture_of_other_formulas": [{"formula": "Sc6Ni16Ga7", "space_group": "Fm-3m", "share_of_atoms": 0.644, "formation_energy_eV_per_atom": -0.554, "structure_is_by_analogy": true}, {"formula": "ScNiGa2", "space_group": "Cmcm", "share_of_atoms": 0.356, "formation_energy_eV_per_atom": -0.686, "structure_is_from": "the Materials Project"}], "energy_above_that_mixture_meV_per_atom": 40}, "structure": {"cell": {"a": 5.138, "b": 14.412, "c": 6.891}, "sites": [["Sc", "8f", 0, 0.1025, 0.4106], ["Ni", "8e", 0.25, 0.4299, 0.25], ["Ni", "8f", 0, 0.1709, 0.013], ["Ga", "4a", 0, 0, 0], ["Ga", "8e", 0.25, 0.2623, 0.25]], "relaxed_in": "r²SCAN", "before_relaxation": {"source": "a calculated one from the Alexandria database", "space_group": "Cmce", "cell": {"a": 5.195, "b": 14.538, "c": 6.962}, "sites": [["Sc", "8f", 0, 0.1023, 0.4094], ["Ni", "8e", 0.25, 0.4306, 0.25], ["Ni", "8f", 0, 0.1707, 0.0143], ["Ga", "4a", 0, 0, 0], ["Ga", "8e", 0.25, 0.2624, 0.25]]}}, "notes_on_the_results": {"notes": ["The relaxed crystal is itself among the listed phases, one from Alexandria.", "No lower state came from starting with parallel or opposed spins."]}, "run_times": {"relaxation_and_ground_state": ["The learned potential PET-OMat, first guess at the structure, which DFT may not use (18 atoms): 9 s on 4 vCPUs (Intel Xeon).", "r²SCAN single point, 5 runs (18 atoms): from 31 s (144 k-points, light settings) to 61 s (48 k-points, spin-polarised) on 4 vCPUs, summing to 3.7 min.", "r²SCAN single point, 6 runs (spin-polarised, light settings): from 14 s (18 atoms, 144 k-points) to 45 s (36 atoms, 72 k-points) on 16 vCPUs (AMD EPYC), summing to 2.9 min.", "r²SCAN relaxation (18 atoms, 160 k-points, 5 steps): 28 s on 4 vCPUs (Intel Xeon 6975P-C).", "r²SCAN single point with band energies (18 atoms, 200 k-points, bands at 190 k-points): 20 s on 16 vCPUs (AMD EPYC).", "Together these used 68 vCPU-minutes."]}}